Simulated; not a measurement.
{"series": "Ir(CH2CHCH2)3* → Ir(CH2CHCH2)2(CH2CHCH)* + H* on Ir(211)", "what_changes": "the layer that covers the face", "about": "These values are gathered from the members' own records, and the series may have further members that aren't given here. A pair of members is compared in the methods that have both. The methods disagree on it if two put it in opposite orders, each by more than any stated margin, and it's otherwise too close to tell if one is within that margin. Signs are counted likewise. A percentage is null where the mean size is within the margin. Agreement between methods doesn't show that they're right.", "quantities": [{"quantity": "the top above the free molecule, in eV", "methods_and_checks": ["Plane-wave PAW DFT. rev-vdW-DF2 made the structures and vibrations, from starts that learned potentials proposed, and r²SCAN+rVV10, optB88-vdW and RPBE are single points on those structures. optB88-vdW is close kin to rev-vdW-DF2, so their agreement shows little. RPBE has no dispersion, so it binds large fragments too weakly, to the slab and to each other. A star marks what is adsorbed. Energies are electronic, with no zero-point energy unless they say so. PET-MAD ran with D3 dispersion. A covered cell keeps its whole layer, and no barrier to getting through that is counted. Against 15 barriers of small molecules on Ru, Rh, Ir and NiAl, derived from measurements (three are those of functionals that match molecular beams, one of them RPBE), the mean absolute error was 0.41 eV (46% of the mean size) in rev-vdW-DF2, 0.50 (55%) in r²SCAN+rVV10, 0.35 (39%) in optB88-vdW and 0.16 (18%) in RPBE. On average rev-vdW-DF2 put the 7 from the gas 0.56 eV (77%) too low, the 5 splittings on the surface 0.29 eV (31%) too low and the 3 recombinations 0.28 eV (22%) too high. In rev-vdW-DF2, 29 differences between them of over 0.2 eV (0.87 on average) were 58% off, and 86% had the right sign. So rev-vdW-DF2 missed our pass mark (0.2 eV and 25%, with differences under 50% off and 85% right in sign). RPBE met it. Trends between faces are barely tested. No measured case had a halogen, a precursor or a large ligand, or was on Mo or a silicide. That check is of clean faces. Among spectators only two values were checked, water's binding among O on Ru and CO's barrier to burning among O on Rh (with 0.44 of a layer, against the measured 0.5), and the mean absolute error was 0.18 eV (20% of the mean size) in rev-vdW-DF2, 0.33 (37%) in r²SCAN+rVV10, 0.18 (21%) in optB88-vdW and 0.27 (30%) in RPBE. These are too few for a pass."], "members": [{"member": "none", "rev-vdW-DF2": -5.35, "r²SCAN+rVV10": -6.15, "optB88-vdW": -5.14, "RPBE": -2.7}, {"member": "CH2CHCH2*, 4 in the cell, or 2.2 a nm²", "rev-vdW-DF2": -2.47, "r²SCAN+rVV10": -3.11, "optB88-vdW": -2.24, "RPBE": 1.34}, {"member": "H*, 10 in the cell, or 5.5 a nm²", "note": "Its own record lists doubts.", "rev-vdW-DF2": -3.02, "r²SCAN+rVV10": -3.74, "optB88-vdW": -2.75, "RPBE": -0.14}, {"member": "CO*, 14 in the cell, or 7.7 a nm²", "note": "Its own record lists doubts.", "rev-vdW-DF2": -1.76, "r²SCAN+rVV10": -2.36, "optB88-vdW": -1.73, "RPBE": 2.48}, {"member": "NH*, 14 in the cell, or 7.7 a nm²", "note": "Its own record lists doubts. ", "rev-vdW-DF2": -1.62, "r²SCAN+rVV10": -2.41, "optB88-vdW": -1.37, "RPBE": 2.14}, {"member": "O*, 14 in the cell, or 7.7 a nm²", "rev-vdW-DF2": -1.49, "r²SCAN+rVV10": -2.37, "optB88-vdW": -1.3, "RPBE": 2.21}], "agreement": {"margin": 0.05, "all methods but RPBE": {"on_each_member's_sign": {"agree": 6, "disagree": 0}, "on_each_pair's_order": {"agree": 12, "disagree": 0, "too_close_to_tell": 3}}, "all methods": {"on_each_member's_sign": {"agree": 2, "disagree": 4}, "on_each_pair's_order": {"agree": 12, "disagree": 2, "too_close_to_tell": 1}}, "r²SCAN+rVV10 against rev-vdW-DF2": {"on_each_member's_sign": {"agree": 6, "disagree": 0}, "on_each_pair's_order": {"agree": 12, "disagree": 0, "too_close_to_tell": 3}, "mean_difference": -0.738, "mean_absolute_difference_as_percent_of_the_mean_size": 28.2, "mean_absolute_difference_in_changes_between_members_as_percent_of_their_mean_size": 8.1}, "optB88-vdW against rev-vdW-DF2": {"on_each_member's_sign": {"agree": 6, "disagree": 0}, "on_each_pair's_order": {"agree": 15, "disagree": 0}, "mean_difference": 0.197, "mean_absolute_difference_as_percent_of_the_mean_size": 7.5, "mean_absolute_difference_in_changes_between_members_as_percent_of_their_mean_size": 5.8}, "RPBE against rev-vdW-DF2": {"on_each_member's_sign": {"agree": 2, "disagree": 4}, "on_each_pair's_order": {"agree": 13, "disagree": 2}, "mean_difference": 3.51, "mean_absolute_difference_as_percent_of_the_mean_size": 133.9, "mean_absolute_difference_in_changes_between_members_as_percent_of_their_mean_size": 44.6}}}]}